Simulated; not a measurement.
{"formula": "ZrRh5", "space_group": "Cmmm", "property": "relaxed structure and formation energy", "method": {"name": "r²SCAN", "program": "dft", "known_error": "On alloys and other crystals with few anions or none in our tests, it missed measured formation enthalpies by 0.05 eV per atom and volumes by 1.5% on average. Its competing phases and elements may have used any of our builds. Put on one zero, their energies agreed within 0.13 meV per atom in nine of ten, but about one magnetic run in fifty ended in another state."}, "notes": ["A learned potential took the relaxation's first steps, and DFT finished it. No distortion of lower symmetry was looked for, except any that an order of spins or orbitals brings, so the crystal may be unstable against one.", "The hull is built from a list of measured and predicted phases of these elements, in the same method. Most of those were relaxed by a learned potential and then loosely by DFT, which in a few left the potential's cell as it was.", "In our tests the cohesive energies of 22 transition metals missed by 0.4 eV per atom on average, and a compound carries its elements' errors in proportion.", "The states at the Fermi level are averaged over about 0.1 eV.", "A label such as Rh1 counts that element's sites, in the structure's order.", "The formation energy is relative to ω-Zr (lower in r²SCAN than its usual form) and fcc Rh.", "Our list of phases has no other structure of this formula, so none was compared."], "values": {"formation_energy_eV_per_atom": -0.456, "energy_above_hull_meV_per_atom": 37, "cohesive_energy_eV_per_atom": 5.94, "band_gap_eV": 0.0, "states_at_fermi_level_per_eV_per_atom": 1.19, "unenhanced_sommerfeld_coefficient_mJ_per_K2_per_mol_of_atoms": 2.8, "density_g_per_cm3": 11.36, "volume_Å3_per_atom": 14.75, "magnetic_order": "none", "dimensions_of_bonding": 3, "is_polar": false, "nearest_neighbours_Å": {"Rh–Rh": 2.66, "Zr–Rh": 2.74}, "neighbours": {"Zr": "12 Rh (4 at 2.74, 4 at 2.77 and 4 at 2.81 Å) [cuboctahedron]", "Rh1": "4 Zr at 2.74 Å and 8 Rh (4 at 2.77 and 4 at 2.81 Å) [cuboctahedron]", "Rh2": "10 Rh (2 at 2.70, 6 at 2.74 and 2 at 2.77 Å) and 2 Zr at 2.77 Å [cuboctahedron]", "Rh3": "10 Rh at 2.66 to 2.81 Å and 2 Zr at 2.81 Å [cuboctahedron]"}, "shortest_distances_of_other_pairs_Å": {"Zr–Zr": 3.88}, "lowest_mixture_of_other_formulas": [{"formula": "ZrRh3", "space_group": "Pm-3m", "share_of_atoms": 0.667, "formation_energy_eV_per_atom": -0.74, "structure_is_from": "the Materials Project"}, {"formula": "Rh", "share_of_atoms": 0.333}], "energy_above_that_mixture_meV_per_atom": 37}, "structure": {"cell": {"a": 3.877, "b": 11.77, "c": 3.879}, "sites": [["Zr", "2a", 0, 0, 0], ["Rh", "2c", 0.5, 0, 0.5], ["Rh", "4i", 0, 0.3321, 0], ["Rh", "4j", 0, 0.1725, 0.5]], "relaxed_in": "r²SCAN", "before_relaxation": {"source": "a calculated one from the Alexandria database", "space_group": "Cmmm", "cell": {"a": 3.92, "b": 11.885, "c": 3.913}, "sites": [["Zr", "2a", 0, 0, 0], ["Rh", "2c", 0.5, 0, 0.5], ["Rh", "4i", 0, 0.3321, 0], ["Rh", "4j", 0, 0.1723, 0.5]]}}, "notes_on_the_results": {"notes": ["No lower state came from starting with parallel or opposed spins."]}, "run_times": {"relaxation_and_ground_state": ["The learned potential PET-MAD, first guess at the structure, which DFT may not use (6 atoms): 10 s on 4 vCPUs (AMD EPYC).", "r²SCAN single point, 20 runs: from 9 s (6 atoms, 324 k-points, light settings) to 59 s (12 atoms, 200 k-points, spin-polarised, light settings) on 4 vCPUs (Intel Xeon), summing to 7.5 min.", "r²SCAN relaxation (6 atoms, 400 k-points, 4 steps): 14 s on 4 vCPUs (Intel Xeon).", "r²SCAN relaxation (6 atoms, 972 k-points, 4 steps): 14 s on 16 vCPUs (Intel Xeon).", "r²SCAN single point with band energies (6 atoms, 480 k-points, bands at 375 k-points): 12 s on 16 vCPUs (AMD EPYC).", "Together these used 39 vCPU-minutes."]}}